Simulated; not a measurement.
{"formula": "K6Na3GaSb4", "space_group": "P6_3/mmc", "property": "point defect", "of": {"defect": "Eu on Na's site"}, "method": {"name": "HSE06 supercell at one k-point, with the atoms held where r²SCAN+rVV10 left them after a search in PBEsol, and corrected for its size", "program": "VASP 6.6.1, with our DFT code for the band gap and the permittivities, and pydefect 0.10.1 for the correction", "known_error": "Levels of a 4f shell weren't checked against measurement, but in r²SCAN Eu's lay 1.1 and 2.9 eV nearer the valence band, in two crystals, than an empirical model of spectra puts them."}, "notes": ["Charges from +2 to −4 were calculated, in a supercell of 56 atoms whose images lie 10.1 Å apart. There, at one mean-value k-point, away from Γ, VASP relaxed 26 defect structures with PBEsol, and then, with r²SCAN+rVV10, the best at each charge that the defect held. A relaxation stops, often at its first step in the second functional, once it is predicted to gain under 4 meV more in the first or 8 meV in the second, and that gain is counted. One that runs out of steps may have up to 50 meV left. The size correction (after Kumagai and Oba) uses a static permittivity of 9.8 to 12.2 by axis.", "Each charge's spin was set by Hund's rule.", "The remaining notes are on the crystal's structure and ground state.", "Without spin–orbit coupling, a narrow gap in r²SCAN+rVV10 of a compound of Sb, Te, Hg or Tl can be too wide as well as too narrow."], "caution": "Some of these results are doubtful; see the notes after them.", "structure": {"cell": {"a": 10.103, "c": 10.422}, "sites": [["K", "12k", 0.208, 0.416, 0.5384], ["Na", "6h", 0.1153, 0.2306, 0.25], ["Ga", "2c", "1/3", "2/3", 0.25], ["Sb", "2a", 0, 0, 0], ["Sb", "6h", 0.482, 0.964, 0.25]], "relaxed_in": "r²SCAN+rVV10", "starting_structure": "a calculated one from the Materials Project"}, "values": {"stable_charges": null, "transition_levels": null}, "ground_state": {"method": "r²SCAN+rVV10", "program": "our DFT code", "energy_above_hull_meV_per_atom": 0, "magnetic_order": "none"}, "notes_on_the_results": {"notes": ["VASP then ran HSE06 on six of the defect's structures and on the perfect cell, with the atoms held. Those are the states that were stable in r²SCAN or might become so, with any other spin that lay lowest in PBEsol but that neither of the two could hold, and the hybrid hasn't tested any other charge. The valence-band top is the perfect cell's highest level, moved by r²SCAN's step from its k-point to the true top, and the gap of 1.4 eV is HSE06's by our DFT code. These values leave out spin–orbit coupling, which narrows the ground state's gap by 0.07 eV.", "Its levels in HSE06 aren't settled, since not every run finished soundly.", "Counting from the valence-band top, the study from r²SCAN+rVV10's energies, in the same gap, has (+1/0) at 1.27 eV.", "These further numbers aren't settled. By HSE06's own states, at +1, 0, −1, −2 and −4, the charge is +1 throughout the gap."]}, "run_times": {"this_property": ["Our DFT code, r²SCAN single point (28 atoms, 3×3×3 k-mesh): 24 s on 4 vCPUs (AMD EPYC).", "Our DFT code, r²SCAN single point (28 atoms, 4×4×4 k-mesh): 7 s on 16 vCPUs (AMD EPYC).", "Our DFT code, r²SCAN single point with band energies, 3 runs (28 atoms, 3×3×3 k-mesh): from 12 s (bands at 6 k-points) to 18 s (bands at 18 k-points) on 16 vCPUs (AMD EPYC), summing to 45 s.", "Our DFT code, r²SCAN single point with band energies (28 atoms, 3×3×3 k-mesh, bands at 4 k-points): 36 s on 4 vCPUs (AMD EPYC).", "Our DFT code, HSE06 single point with band energies (28 atoms, 2×2×2 k-mesh, bands at 1 k-point): 2.2 min on 32 vCPUs (AMD EPYC).", "Our DFT code, r²SCAN DFPT Γ-point phonons, permittivity and Born charges with their ground state (28 atoms, 3×3×3 k-mesh, 4×4×4 k-mesh for the density and further k-points of its own for the field's response): 5.2 min on 16 vCPUs (AMD EPYC).", "pydefect, finite-size charge corrections, 30 runs: 2 to 3 s each on 4 vCPUs, summing to 75 s.", "Its runs, timed or not, include those on the perfect crystal, and the semilocal search for the defect's structures."]}}